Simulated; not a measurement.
{"formula": "La8CoGa3", "space_group": "P6_3mc", "property": "relaxed structure and formation energy", "method": {"name": "r²SCAN", "program": "dft", "known_error": "On magnetic metals in our tests, it missed measured formation enthalpies by 0.08 eV per atom and volumes by 2% on average. Its competing phases and elements may have used any of our builds. Put on one zero, their energies agreed within 0.13 meV per atom in nine of ten, but about one magnetic run in fifty ended in another state."}, "notes": ["A learned potential took the relaxation's first steps, and DFT finished it. No distortion of lower symmetry was looked for, except any that an order of spins or orbitals brings, so the crystal may be unstable against one.", "The hull is built from a list of measured and predicted phases of these elements, in the same method. Most of those were relaxed by a learned potential and then loosely by DFT, which in a few left the potential's cell as it was.", "In our tests the cohesive energies of 22 transition metals missed by 0.4 eV per atom on average, and a compound carries its elements' errors in proportion.", "The states at the Fermi level are averaged over about 0.1 eV.", "A label such as La1 counts that element's sites, in the structure's order.", "The formation energy is relative to double hcp La, ferromagnetic fcc Co (lower in r²SCAN than its usual form) and α-Ga.", "Our list of phases has no other structure of this formula, so none was compared.", "r²SCAN puts the magnetic metals Cr, Fe and Co too low in energy beside many of their compounds, so one that has been made can seem unstable, most of all where that element is among its competing phases. In our tests, the formation energies of CoSb, Co₂P, Zr₂Co, HfCo₂, FeGe, FeSi and Cr₃Si lay about 0.1 to 0.2 eV per atom above measured ones, but those of Pt's alloys with Cr or Fe (CrPt₃, FePt, FePt₃ and Fe₃Pt) lay about as far below."], "caution": "Some of these results are doubtful; see the notes after them.", "structure": {"cell": {"a": 10.689, "c": 7.004}, "sites": [["La", "2a", 0, 0, 0], ["La", "2b", "1/3", "2/3", 0.1128], ["La", "6c", 0.1718, 0.8282, 0.786], ["La", "6c", 0.4615, 0.5385, 0.5071], ["Co", "2b", "1/3", "2/3", 0.7211], ["Ga", "6c", 0.1646, 0.8354, 0.2559]], "relaxed_in": "r²SCAN", "before_relaxation": {"source": "a guess, made by putting other elements into another crystal's structure, and relaxing or resizing it with learned potentials", "space_group": "P6_3mc", "cell": {"a": 10.635, "c": 7.196}, "sites": [["La", "2a", 0, 0, 0], ["La", "2b", "1/3", "2/3", 0.108], ["La", "6c", 0.1696, 0.8304, 0.801], ["La", "6c", 0.4587, 0.5413, 0.5019], ["Co", "2b", "1/3", "2/3", 0.723], ["Ga", "6c", 0.1663, 0.8337, 0.2518]]}}, "values": {"formation_energy_eV_per_atom": -0.391, "energy_above_hull_meV_per_atom": 0, "cohesive_energy_eV_per_atom": 4.12, "band_gap_eV": 0.0, "states_at_fermi_level_per_eV_per_atom": 0.39, "unenhanced_sommerfeld_coefficient_mJ_per_K2_per_mol_of_atoms": 0.93, "density_g_per_cm3": 6.61, "volume_Å3_per_atom": 28.88, "magnetic_order": "antiferromagnetic", "kind_of_order_is_decided_in_this_method": false, "net_moment_μB_per_formula_unit": 0.0, "dimensions_of_bonding": 3, "is_polar": true, "nearest_neighbours_Å": {"La–Co": 2.74, "La–Ga": 3.12}, "neighbours": {"La1": "6 Ga (3 at 3.50 and 3 at 3.54 Å) and 8 La (2 at 3.50, 3 at 3.52 and 3 at 3.76 Å)", "La2": "1 Co at 2.74 Å, 3 Ga at 3.28 Å and 9 La (3 at 3.64, 3 at 3.77 and 3 at 3.87 Å)", "La3": "1 Co at 3.02 Å, 4 Ga (2 at 3.12, 1 at 3.29 and 1 at 3.72 Å) and 7 La at 3.36 to 3.80 Å", "La4": "1 Co at 2.81 Å, 4 Ga (2 at 3.33 and 2 at 3.92 Å) and 8 La at 3.36 to 3.87 Å", "Co": "7 La (1 at 2.74, 3 at 2.81 and 3 at 3.02 Å)", "Ga": "11 La at 3.12 to 3.92 Å"}, "lowest_mixture_of_other_formulas": [{"formula": "La5Ga3", "space_group": "P4/ncc", "share_of_atoms": 0.667, "formation_energy_eV_per_atom": -0.557, "structure_is_from": "the Materials Project"}, {"formula": "La4Co", "space_group": "I4_1/amd", "share_of_atoms": 0.278, "formation_energy_eV_per_atom": -0.05, "structure_is_from": "Alexandria"}, {"formula": "LaCo", "space_group": "P6_3/mmc", "share_of_atoms": 0.056, "formation_energy_eV_per_atom": -0.07, "structure_is_from": "our own calculations"}], "energy_above_that_mixture_meV_per_atom": -2}, "notes_on_the_results": {"notes": ["The magnetic order is undecided, since the lowest states are too close to rank with confidence. DFT often gives a metal weak moments that the real one lacks, so this one's may not be real."]}, "run_times": {"relaxation_and_ground_state": ["The learned potential PET-OMat, first guess at the structure, which DFT may not use (24 atoms): 8 s on 4 vCPUs (Intel Xeon).", "r²SCAN single point, 2 runs (24 atoms): 30 s (80 k-points, light settings) and 1.8 min (36 k-points, spin-polarised) on 4 vCPUs (AMD EPYC).", "r²SCAN single point, 8 runs (spin-polarised): from 33 s (24 atoms, 80 k-points, light settings) to 3.2 min (24 atoms, 175 k-points) on 16 vCPUs, summing to 11 min.", "r²SCAN relaxation (24 atoms, 96 k-points, spin-polarised, 13 steps): 8.5 min on 16 vCPUs (AMD EPYC).", "r²SCAN single point with band energies (24 atoms, 175 k-points, bands at 54 k-points, spin-polarised): 6.6 min on 16 vCPUs (Intel Xeon).", "Together these used 7.0 vCPU-hours."]}}